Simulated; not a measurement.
{"material": "amorphous C₅₀H₅₀ at 2.273 g/cm³", "nominal_atomic_percent": {"C": 50.0, "H": 50.0}, "how_its_cells_were_made": "Learned potentials (NEPs) cooled 6 melts of about 152 atoms (starting temperature 4000 K) at 8.8 K/ps, at the stated density. Of several coolings of each, the amorphous one of lowest energy was annealed by the learned potential PET-MAD. The amorphous ones were 6 from NEP89. VASP, in r²SCAN+rVV10 without spin, then relaxed each glass's atoms at 0 K. Springs hindered gas molecules from forming while it was hot. The density is an input. So fast a quench leaves far more dangling bonds than a real film has, and the composition may really crystallise or unmix.", "cell": "Number 3 of 6. One cell's values scatter about the glass's.", "atoms_in_the_cell": {"C": 76, "H": 76}, "structure": {"method": "A learned potential's quench, last relaxed in r²SCAN+rVV10 by our DFT code.", "cubic_cell_side_angstrom": 8.975, "positions_angstrom": {"C": [[1.22, 0.04, 7.87], [3.88, 1.08, 5.29], [2.26, 5.87, 2.69], [7.03, 3.15, 3.18], [1.8, 3.55, 2.09], [8.34, 5.97, 0.14], [1.05, 3.33, 8.96], [1.99, 2.95, 5.15], [0.77, 8.29, 1.24], [4.53, 3.31, 6.31], [0.51, 0.42, 2.19], [2.14, 7.29, 6.24], [1.25, 2.52, 7.64], [3.21, 2.6, 0.41], [3.27, 3.97, 8.6], [1.41, 8.38, 6.52], [1.29, 5.46, 7.69], [5.82, 3.15, 0.65], [2.99, 2.0, 4.55], [4.94, 1.89, 6.01], [4.3, 8.95, 4.34], [5.8, 4.1, 6.51], [8.71, 3.75, 4.66], [1.96, 3.41, 6.59], [1.88, 2.61, 0.96], [0.37, 6.85, 4.11], [5.55, 8.91, 0.38], [0.05, 6.29, 7.88], [3.36, 3.91, 7.08], [6.48, 6.67, 2.46], [6.29, 4.41, 5.11], [4.99, 3.06, 1.91], [5.79, 2.44, 2.98], [0.77, 0.17, 5.44], [8.5, 5.92, 3.33], [2.59, 6.71, 4.99], [4.28, 4.38, 2.31], [3.83, 0.74, 1.84], [3.42, 5.37, 6.64], [8.76, 0.66, 7.95], [5.89, 7.08, 7.79], [3.8, 5.83, 5.27], [5.06, 6.54, 4.81], [4.79, 0.21, 2.9], [0.41, 3.91, 2.14], [1.86, 4.59, 8.79], [4.04, 0.29, 0.41], [6.05, 0.98, 2.7], [6.82, 2.05, 0.52], [8.87, 3.78, 0.86], [1.72, 8.18, 0.05], [0.12, 1.51, 5.69], [3.61, 6.84, 0.76], [2.13, 1.27, 7.73], [3.18, 6.92, 2.18], [1.78, 6.48, 3.98], [7.84, 4.54, 0.13], [2.44, 6.17, 7.09], [1.02, 4.53, 6.59], [8.95, 4.6, 5.8], [3.44, 1.42, 8.51], [6.43, 4.5, 0.54], [7.29, 3.42, 4.6], [0.61, 2.55, 4.74], [7.02, 0.52, 3.73], [2.77, 4.44, 2.48], [7.49, 8.95, 7.37], [3.25, 8.08, 0.03], [5.04, 7.97, 5.23], [6.11, 8.54, 7.99], [0.11, 4.56, 3.43], [6.49, 0.77, 1.22], [7.07, 6.14, 3.51], [3.86, 2.21, 1.7], [8.97, 1.92, 7.12], [6.42, 5.88, 4.82]], "H": [[7.08, 7.03, 1.66], [4.2, 1.67, 7.8], [5.05, 8.2, 2.6], [0.07, 6.09, 0.94], [2.21, 3.88, 4.64], [6.05, 8.28, 5.47], [1.4, 0.17, 4.56], [6.33, 5.05, 1.46], [5.42, 1.41, 6.84], [4.75, 4.78, 3.21], [7.81, 8.08, 6.8], [5.85, 5.04, 8.8], [4.86, 6.54, 3.76], [0.66, 2.11, 3.75], [4.87, 6.82, 7.54], [2.68, 7.85, 2.37], [6.52, 6.68, 7.01], [5.43, 6.75, 2.32], [8.81, 0.0, 2.89], [0.11, 6.84, 5.16], [4.06, 4.62, 8.94], [1.53, 7.16, 8.8], [0.17, 7.83, 3.72], [5.2, 2.47, 3.87], [1.37, 0.75, 2.75], [7.14, 2.55, 5.2], [6.93, 1.86, 8.44], [0.95, 7.44, 1.87], [4.21, 3.61, 5.33], [8.2, 5.34, 5.93], [3.99, 6.95, 2.86], [0.01, 1.3, 1.8], [4.49, 8.01, 6.16], [5.74, 2.03, 5.32], [1.81, 5.17, 0.71], [2.82, 0.5, 2.12], [5.18, 3.02, 8.77], [1.53, 1.62, 1.12], [3.14, 6.04, 0.26], [6.12, 6.56, 8.69], [7.23, 8.43, 3.66], [7.05, 6.41, 5.54], [8.64, 6.21, 2.31], [7.18, 0.67, 6.6], [3.67, 4.97, 4.62], [6.54, 3.52, 7.06], [8.89, 8.55, 5.17], [0.22, 7.33, 7.81], [6.58, 0.69, 4.69], [7.85, 2.61, 2.75], [1.39, 5.89, 2.05], [7.56, 6.68, 0.28], [3.64, 2.62, 3.98], [5.61, 5.0, 7.06], [7.9, 4.2, 8.07], [1.11, 4.76, 3.76], [5.45, 4.18, 4.48], [5.55, 7.99, 0.92], [8.63, 0.95, 0.0], [2.46, 1.41, 3.82], [7.8, 2.39, 0.86], [8.08, 1.33, 5.4], [7.39, 0.16, 1.25], [2.42, 1.25, 6.71], [7.92, 1.08, 3.69], [3.46, 7.92, 7.95], [3.34, 8.46, 4.17], [8.13, 2.6, 7.21], [4.66, 6.63, 0.68], [5.41, 0.03, 7.31], [7.01, 4.1, 2.68], [4.52, 5.13, 1.58], [8.78, 8.08, 0.78], [8.32, 6.12, 7.1], [3.22, 2.47, 2.5], [3.36, 0.47, 6.02]]}}, "density": {"method": "It's an input.", "g_per_cm3": 2.27}, "pressure": {"method": "The static pressure at that density, in r²SCAN+rVV10 by our DFT code.", "known_error": "It was within 1.5 GPa of VASP's in 19 films. It depends on the quench, and isn't a prediction of a deposited film's stress.", "caution": "Some of these results are doubtful; see the notes after them.", "gpa": 31.7, "notes_on_the_results": {"caution": ["At this density the quenched network is strongly compressed, so the values below aren't those of a film that is free of stress."]}}, "thermal_conductivity": {"method": "Calculated by the harmonic theory of Allen and Feldman, in r²SCAN+rVV10 without spin, by our plane-wave PAW DFT code. That relaxed the cell's atoms again at its volume, to 0.003 eV/Å, and found its force constants by perturbation theory, at 500 eV and the k-point (¼, ¼, ¼). They were interpolated to 4×4×4 wavevectors, with the long-ranged forces of the Born charges. A mode's diffusivity sums its couplings to the others by the heat flux, and we gave that sum's delta function a Gaussian's standard deviation of 2.7 meV, which is four spacings of the lower half of the modes. The modes have Bose–Einstein statistics, and the structure is frozen at every temperature. Anharmonicity, the long free paths of sound waves, any electrons' heat and a film's interfaces are left out.", "known_error": "It failed its check, and can read far too low. For 17 films of silicon nitride, silicon and carbon at room temperature, it gave a median 0.7 of the measured value, and 0.4 to 1.0 for eight in ten. It told them apart no better than one constant does. Hydrogenated silicon came out at a third of the measured value, and a bulk diamond-like carbon at under a tenth. Three carbon films read 0.8 to 1.5 at room temperature, and 0.4 to 0.9 at 100 K.", "cautions": ["Some of these results are doubtful; see the notes after them."], "at_300_k_w_per_m_k": 1.3, "along_x_y_and_z_at_300_k_w_per_m_k": [1.39, 1.32, 1.21], "by_temperature_w_per_m_k": {"100 K": 0.385, "150 K": 0.662, "200 K": 0.91, "250 K": 1.12, "300 K": 1.3, "400 K": 1.6, "500 K": 1.81, "600 K": 1.96}, "notes_on_the_results": {"cautions": ["In this cell, halving or doubling the Gaussian changes the value at 100 K by 28%."]}}, "dielectric_response": {"method": "Perturbation theory in r²SCAN+rVV10 by our DFT code, on a shifted 2×2×2 mesh, with the ions' part from the harmonic modes at Γ. One soft mode can dominate that part in a cell.", "known_error": "These weren't checked against measurements, and defect levels in a quenched cell's gap can inflate them. In 16 cells the electronic constant was a median 7% above that of a method in VASP, and the static one 11%.", "electronic_dielectric_constant": 4.55, "static_dielectric_constant": 4.67, "mean_born_charges_e": {"C": -0.03, "H": 0.03}}, "run_times": ["r²SCAN+rVV10 relaxation, perturbation theory with a field and Allen–Feldman sums in our DFT code (152 atoms): 631 s on 16 vCPUs (AMD EPYC)."]}